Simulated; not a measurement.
{"formula": "Ba3U2NpO9", "space_group": "P-3m1", "property": "Bader charges", "method": {"name": "r²SCAN+U (U = 1 eV on uranium and 1 eV on Np), with Bader's analysis of the density", "program": "our DFT code", "known_error": "In our tests on over 100 crystals, our DFT code's and VASP's mean charges of an element differed by 0.01 e in the median, and by about 0.3 e at most, in perchlorates, where our DFT code's match a calculation with all the electrons."}, "notes": ["A Bader charge is not an oxidation state: in a salt it's usually smaller, and in an alloy it also counts how the atoms share the space.", "Our own script averages the atoms' charges, and gives any maximum of the density on a bond between two like atoms of a non-metal or metalloid to those atoms.", "The values leave out spin–orbit coupling.", "The remaining notes are on the crystal's structure and ground state.", "The ground state's moments on uranium and neptunium are the spins alone, without the orbital moments that spin–orbit coupling brings. The real moments on uranium and neptunium, and their order, may be quite different, or they may vanish.", "The ground state's two gaps alone don't show whether spin–orbit coupling has inverted the bands.", "In our tests on UO₂, CeO₂ and CeF₃, the gap in r²SCAN+U was about 1 to 3 eV too narrow (against the measured gaps in Chen and Kaltsoyannis, J. Phys. Chem. C 126, 11426, 2022; Lukens et al., Chemical Science, 2023; and Itoh et al., Journal of Luminescence, 2009).", "With spin–orbit coupling a gap in r²SCAN+U is usually too narrow, unless the bands are inverted, so it needn't be nearer the real one than the gap without.", "r²SCAN+U can choose the wrong magnetic order, or give one to a crystal that really has none."], "caution": "The crystal's structure or ground state is in some doubt; see the notes after the results.", "values": {"mean_charges_e": {"Ba": 1.59, "U": 2.52, "Np": 2.45, "O": -1.36}, "mean_basin_volumes_Å3": {"Ba": 25.7, "U": 16.4, "Np": 15.9, "O": 15.6}}, "structure": {"cell": {"a": 6.291, "c": 7.761}, "sites": [["Ba", "1a", 0, 0, 0], ["Ba", "2d", "1/3", "2/3", 0.3359], ["U", "2d", "1/3", "2/3", 0.8325], ["Np", "1b", 0, 0, 0.5], ["O", "3e", 0.5, 0, 0], ["O", "6i", 0.167, 0.833, 0.6646]], "relaxed_in": "r²SCAN+U (U = 1 eV on uranium and 1 eV on Np)", "starting_structure": "a calculated one from the Alexandria database"}, "ground_state": {"method": "r²SCAN+U", "program": "our DFT code", "energy_above_hull_meV_per_atom": 49, "magnetic_order": "ferromagnetic"}, "notes_on_the_results": {"notes": ["The remaining notes are on the crystal's structure and ground state.", "The gap depends on the magnetic order: on the k-points of the final runs in r²SCAN+U, an order with opposed spins at +1.2 meV per U or Np atom has a gap about 0.3 eV wider than the given order's."]}, "run_times": {"this_property": ["Our DFT code, r²SCAN+U single point with Bader charges (15 atoms, 144 k-points, spin-polarised): 2.6 min on 4 vCPUs (Intel Xeon)."]}}